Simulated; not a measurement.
{"material": "amorphous B₃₉N₂₇H₂₃Si₁₁ at 2.801 g/cm³", "nominal_atomic_percent": {"B": 39.0, "H": 23.0, "N": 27.0, "Si": 11.0}, "how_its_cells_were_made": "Learned potentials (NEPs) cooled 6 melts of about 120 atoms (starting temperature 3600 to 4000 K) at 8.3 to 130 K/ps, at the stated density. Of several coolings of each, the amorphous one of lowest energy was annealed by the learned potential PET-MAD. The amorphous ones were 6 from NEP89. VASP, in r²SCAN+rVV10 without spin, then relaxed each glass's atoms at 0 K. Springs hindered gas molecules from forming while it was hot, and where there is Si they also hinder any O from bonding to C or H. The density is an input. So fast a quench leaves far more dangling bonds than a real film has, and the composition may really crystallise or unmix.", "cell": "Number 3 of 6. One cell's values scatter about the glass's.", "atoms_in_the_cell": {"B": 47, "H": 28, "N": 33, "Si": 13}, "structure": {"method": "A learned potential's quench, last relaxed in r²SCAN+rVV10 by our DFT code.", "cubic_cell_side_angstrom": 9.316, "positions_angstrom": {"B": [[7.19, 2.58, 8.28], [7.33, 7.03, 2.42], [2.87, 7.34, 0.98], [3.23, 3.36, 0.69], [0.39, 6.87, 1.67], [6.64, 1.13, 7.5], [8.5, 7.33, 6.6], [3.78, 0.54, 2.81], [6.32, 9.26, 8.56], [5.57, 2.63, 7.71], [2.82, 1.93, 6.76], [1.06, 7.16, 8.56], [7.3, 1.2, 4.63], [9.11, 6.5, 4.23], [6.73, 6.81, 4.79], [7.35, 2.65, 3.73], [1.03, 8.63, 3.39], [6.57, 2.83, 0.55], [3.29, 4.11, 2.15], [7.12, 3.76, 5.66], [2.17, 1.98, 0.3], [8.17, 3.44, 7.02], [3.52, 7.13, 7.91], [8.98, 2.44, 3.67], [6.01, 2.31, 4.93], [3.04, 8.33, 4.94], [5.79, 4.72, 0.17], [2.22, 3.56, 7.33], [0.69, 8.49, 5.79], [7.68, 4.27, 4.21], [5.53, 3.5, 6.12], [6.14, 0.73, 5.8], [1.86, 3.48, 8.99], [1.52, 2.12, 8.0], [7.77, 5.35, 1.43], [4.77, 7.54, 3.26], [3.31, 4.26, 8.53], [4.35, 6.15, 5.44], [0.55, 4.46, 2.82], [4.73, 3.45, 9.02], [4.22, 4.44, 5.65], [5.71, 1.43, 1.19], [4.0, 3.36, 7.1], [8.0, 7.41, 9.17], [6.64, 3.94, 7.29], [2.74, 0.93, 8.32], [7.91, 0.7, 6.26]], "H": [[6.99, 2.49, 2.62], [8.11, 8.46, 5.0], [6.23, 8.83, 2.53], [4.84, 9.21, 4.48], [8.35, 1.49, 5.4], [7.45, 5.32, 8.43], [0.0, 5.44, 8.44], [0.61, 0.11, 9.02], [3.37, 5.41, 8.61], [7.54, 0.82, 2.01], [4.22, 5.71, 0.95], [3.85, 0.96, 8.82], [6.74, 4.98, 3.82], [1.2, 8.82, 6.8], [7.44, 0.3, 3.87], [4.65, 8.9, 7.53], [8.64, 3.44, 0.18], [2.31, 9.15, 8.25], [7.76, 6.0, 0.35], [2.33, 4.23, 3.95], [3.43, 3.82, 4.96], [3.37, 8.68, 6.02], [9.07, 2.87, 1.63], [3.13, 0.08, 1.9], [3.59, 4.83, 6.57], [5.95, 8.9, 5.54], [8.7, 4.47, 7.33], [4.27, 2.56, 0.52]], "N": [[0.61, 2.38, 4.77], [5.98, 7.86, 2.33], [0.37, 2.93, 2.46], [3.45, 7.08, 2.33], [1.45, 7.18, 0.66], [3.8, 7.61, 9.25], [5.22, 5.86, 0.99], [5.68, 0.21, 0.45], [1.64, 9.01, 4.67], [8.37, 7.67, 1.37], [2.9, 6.72, 4.98], [6.48, 5.13, 8.18], [1.52, 4.47, 6.36], [9.3, 5.31, 1.67], [9.01, 0.53, 9.17], [7.78, 7.05, 3.84], [4.53, 4.13, 2.89], [4.52, 6.8, 6.9], [4.11, 8.79, 3.89], [6.58, 7.71, 8.69], [5.33, 6.64, 4.34], [2.91, 1.76, 3.48], [2.1, 4.67, 3.04], [7.18, 6.72, 6.17], [8.97, 7.32, 8.11], [2.13, 6.92, 7.63], [0.35, 6.9, 5.63], [0.68, 0.3, 2.48], [6.86, 4.17, 1.24], [4.97, 1.34, 2.39], [9.13, 4.88, 4.13], [0.83, 7.15, 3.15], [8.53, 8.73, 5.89]], "Si": [[4.69, 2.55, 3.53], [5.9, 5.05, 2.46], [0.15, 3.8, 5.62], [4.58, 0.97, 7.05], [8.65, 0.1, 1.42], [8.89, 1.6, 7.78], [6.08, 6.64, 7.39], [2.4, 6.38, 3.37], [0.35, 4.47, 0.12], [5.35, 7.77, 0.67], [1.71, 1.68, 2.1], [1.76, 6.13, 6.21], [2.02, 1.47, 5.0]]}}, "density": {"method": "It's an input.", "g_per_cm3": 2.8}, "pressure": {"method": "The static pressure at that density, in r²SCAN+rVV10 by our DFT code.", "known_error": "It was within 1.5 GPa of VASP's in 19 films. It depends on the quench, and isn't a prediction of a deposited film's stress.", "caution": "Some of these results are doubtful; see the notes after them.", "gpa": 15.5, "notes_on_the_results": {"caution": ["At this density the quenched network is strongly compressed, so the values below aren't those of a film that is free of stress."]}}, "thermal_conductivity": {"method": "Calculated by the harmonic theory of Allen and Feldman, in r²SCAN+rVV10 without spin, by our plane-wave PAW DFT code. That relaxed the cell's atoms again at its volume, to 0.003 eV/Å, and found its force constants by perturbation theory, at 500 eV and the k-point (¼, ¼, ¼). They were interpolated to 4×4×4 wavevectors, with the long-ranged forces of the Born charges. A mode's diffusivity sums its couplings to the others by the heat flux, and we gave that sum's delta function a Gaussian's standard deviation of 2.2 meV, which is four spacings of the lower half of the modes. The modes have Bose–Einstein statistics, and the structure is frozen at every temperature. Anharmonicity, the long free paths of sound waves, any electrons' heat and a film's interfaces are left out.", "known_error": "It failed its check, and can read far too low. For 17 films of silicon nitride, silicon and carbon at room temperature, it gave a median 0.7 of the measured value, and 0.4 to 1.0 for eight in ten. It told them apart no better than one constant does. Hydrogenated silicon came out at a third of the measured value, and a bulk diamond-like carbon at under a tenth. Three carbon films read 0.8 to 1.5 at room temperature, and 0.4 to 0.9 at 100 K.", "cautions": ["Some of these results are doubtful; see the notes after them."], "at_300_k_w_per_m_k": 1.5, "along_x_y_and_z_at_300_k_w_per_m_k": [1.66, 1.24, 1.61], "by_temperature_w_per_m_k": {"100 K": 0.465, "150 K": 0.795, "200 K": 1.08, "250 K": 1.31, "300 K": 1.5, "400 K": 1.77, "500 K": 1.95, "600 K": 2.06}, "notes_on_the_results": {"cautions": ["In this cell, halving or doubling the Gaussian changes the value at 300 K by 10%.", "In this cell, halving or doubling the Gaussian changes the value at 100 K by 28%."]}}, "dielectric_response": {"method": "Perturbation theory in r²SCAN+rVV10 by our DFT code, on a shifted 2×2×2 mesh, with the ions' part from the harmonic modes at Γ. One soft mode can dominate that part in a cell.", "known_error": "These weren't checked against measurements, and defect levels in a quenched cell's gap can inflate them. In 16 cells the electronic constant was a median 7% above that of a method in VASP, and the static one 11%.", "electronic_dielectric_constant": 6.45, "static_dielectric_constant": 10.5, "mean_born_charges_e": {"B": 0.84, "H": -0.09, "N": -2.38, "Si": 3.22}}, "run_times": ["r²SCAN+rVV10 relaxation, perturbation theory with a field and Allen–Feldman sums in our DFT code (121 atoms): 558 s on 16 vCPUs (AMD EPYC)."]}